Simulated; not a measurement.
{"formula": "CaZrPt", "space_group": "P4/nmm", "property": "optical response and colour of a metal", "method": {"name": "r²SCAN", "program": "dft", "known_error": "In our tests on 21 metals, its reflectance near 633 nm missed the measured one by 4 percentage points in the median, but by 19 to 28 in copper, TiN and AuAl₂, and in an earlier test by 38 in VN."}, "notes": ["The spectrum is that of independent particles, without local fields or spin–orbit coupling. The free electrons' damping isn't calculated, but taken as 0.1 eV. The transitions between bands are smeared by 0.1 eV, and their lifetimes, which would smooth peaks and dips, are left out.", "A reflectance is a flat surface's at normal incidence, and the colour is that of its mirror reflection in daylight. They and ε are means over polarisations. The film is free-standing and has that mean ε, and the sunlight is AM1.5G. The sphere is far smaller than the wavelength, and a value for a range is a mean over photon energy. The dip is the lowest clear local minimum from 390 to 750 nm, and its place is only rough.", "The lowest plasmon is taken as the first energy at which ε₁ rises through zero with an ε₂ under 2, or under 5 if that zero is sharp. The strongest peak of energy loss can lie far higher."], "structure": {"origin_choice": 2, "cell": {"a": 4.694, "c": 6.978}, "sites": [["Ca", "2c", 0.25, 0.25, 0.3753], ["Zr", "2a", 0.75, 0.25, 0], ["Pt", "2c", 0.25, 0.25, 0.813]], "relaxed_in": "r²SCAN", "starting_structure": "a calculated one from the Alexandria database"}, "values": {"unscreened_plasma_energy_of_free_electrons_eV": 3.62, "least_unscreened_plasma_energy_over_polarisations_eV": 1.98, "polarisation_of_plasmon_and_onset": "across c", "lowest_plasmon_eV": 2.52, "interband_onset_eV": null, "width_of_clear_window_above_plasmon_eV": 0.0, "reflectance_percent": {"450 nm": 26, "550 nm": 53, "633 nm": 51, "650 nm": 51}, "permittivity_at_633_nm": {"ε1": 1.7, "ε2": 17}, "dip_in_reflectance": {"wavelength_nm": 460, "reflectance_percent": 25}, "interband_ε2": {"0.5 eV": 37, "0.75 eV": 17, "1 eV": 11, "1.25 eV": 8.0, "1.5 eV": 9.1, "2 eV": 17, "3 eV": 6.9, "5 eV": 9.9}, "colour_CIELAB": {"L*": 76, "a*": -7, "b*": 26, "C*": 27}, "sunlight_absorbed_by_an_opaque_piece_percent": 53, "daylight_through_a_10_nm_film_percent": 36, "width_of_hyperbolic_range_eV": 0.0, "absorption_of_a_small_sphere_in_water_um2_per_um3": {"400 to 700 nm": 22, "700 to 1350 nm": 8.5}, "mean_interband_ε2_from_800_to_2500_nm": 14}, "ground_state": {"method": "r²SCAN", "program": "dft", "energy_above_hull_meV_per_atom": 17, "magnetic_order": "none"}, "notes_on_the_results": {"notes": ["The free electrons' plasma energy is 3.62 eV (4.2 across c and 2.0 along c). The plasmon is given for light polarised across c, where the crystal conducts best. That polarisation's ε₁ first rises through zero at 1.34 eV, but with an ε₂ of 7.7 that is too damped to count as a plasmon. The lowest zero that is sharp, or has little loss, is the plasmon at 2.52 eV. By axis, the lowest plasmons are: 2.52 eV (a zero at 1.34 eV is too damped) across c and 6.35 eV (a zero at 0.25 eV is too damped) along c.", "Up to 8 eV, the mean ε₂ of the transitions between bands has local peaks of 18 at 1.9 eV, 11 at 4.9 eV and 7.0 at 6.8 eV. For light polarised across c, the ε₂ of the transitions between bands is already over 1 at 0.3 eV, the lowest energy that is looked at, so no onset is given. It is over 1 at the plasmon, so no clear window, in which it would stay under 1, opens there.", "At 633 nm, by axis, ε is −1.4 + 15i across c and 7.8 + 21i along c.", "Between 0.5 and 5 eV, a small sphere of it in water absorbs with its most prominent peak at 2.48 eV, where its cross-section for each volume is 38 μm² per μm³ and ε is −0.77 + 4.9i for the polarisation that absorbs most. By 5 eV that cross-section has risen further, to 47. The sphere's plasmon needs ε₁ near −3.5 and a small ε₂.", "From 6.35 eV to 6.88 eV, ε₁ is negative for one polarisation and positive for another, and that is the widest of several such stretches. But to count as hyperbolic it has to be larger in size than ε₂ in both, and no such range is 0.05 eV wide. Within that stretch it comes nearest at 6.41 eV, where ε is −1.3 + 5.8i across c and 0.89 + 4.0i along c."]}, "run_times": {"this_property": ["r²SCAN single point with independent-particle optics (6 atoms, 392 k-points, 196-point k-mesh for the optics, 114 bands, k·p interpolation between the k-points): 50 s on 4 vCPUs (Intel Xeon)."]}}